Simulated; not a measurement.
{"formula": "K2PaNp2Se6", "space_group": "C2/m", "property": "magnetic ordering temperature, exchange couplings and magnons", "method": {"name": "r²SCAN+rVV10 fit to collinear orders' energies, with a classical Monte Carlo", "program": "The DFT code and UppASD 6.0.2", "known_error": "Our tests had too few crystals with such spins to give its error."}, "notes": ["The couplings are from the energies of collinear orders, with the relaxed crystal held. 23 runs were made, in cells of up to 22 atoms. The k-meshes have 30 to 63 points.", "The Curie–Weiss temperature is much rougher than an ordering temperature, and can have the wrong sign where couplings compete.", "The remaining notes are on the crystal's structure and ground state.", "Few compounds of Pa have been made, so a missing competing phase is likelier than usual.", "A partly filled 5f shell has several states in r²SCAN, and a calculation can end in one that is up to 0.1 eV per atom above the lowest, with another gap and another ranking of the magnetic orders.", "The ground state's moments on protactinium and neptunium are the spins alone, without the orbital moments that spin–orbit coupling brings. The real moments on protactinium and neptunium, and their order, may be quite different, or they may vanish.", "r²SCAN puts the filled 5f levels of protactinium and neptunium too high and the empty ones too low, so the real gap may be much wider than r²SCAN's.", "With spin–orbit coupling a gap in r²SCAN+rVV10 is usually too narrow, so it needn't be nearer the real one than the gap without.", "r²SCAN+rVV10 can choose the wrong magnetic order, or give one to a crystal that really has none."], "caution": "Some of these results are doubtful; see the notes after them.", "structure": {"cell": {"a": 7.385, "b": 12.727, "c": 8.011, "beta": 107.98}, "sites": [["K", "4g", 0, 0.1688, 0], ["Pa", "2c", 0, 0, 0.5], ["Np", "4h", 0, 0.3341, 0.5], ["Se", "4i", 0.2547, 0, 0.2925], ["Se", "8j", 0.2323, 0.1636, 0.7069]], "relaxed_in": "r²SCAN+rVV10", "starting_structure": "a calculated one from the Alexandria database"}, "values": {"neel_temperature_K": null}, "ground_state": {"method": "r²SCAN+rVV10", "program": "dft", "energy_above_hull_meV_per_atom": 23, "magnetic_order": "antiferromagnetic"}, "notes_on_the_results": {"notes": ["The fit is too poor for any of the figures below to be given as a value. Such a misfit comes from couplings of more than two spins, from orbitals that are filled differently in different orders, or from longer couplings than could be fitted.", "They are fitted to E = −Σ J e·e over pairs of unit vectors, so a positive J favours parallel spins. There are 8 couplings, out to 8.0 Å, which take in those of longer bonds. Of the couplings, 7 are too small to tell from none, and taken as none. The fit has no separate term for 4 bonds within that reach, the shortest at 7.38 Å, so their couplings are either missing or taken in by others. The fit misses the energies by 16 meV per spin, where those energies span 68 meV per spin. The spins are Pa 1.0 and Np 4.0 μB, by the orders' net moments. Spin–orbit coupling is left out, and the functional describes the f moments of Np and Pa badly, so what follows may be far from the truth.", "The chief couplings in meV, each with the first atom's number of such neighbours: Np–Np +21.3 (1 at 4.22 Å).", "All of one atom's couplings add up to: Pa 0.00, Np +21.3 meV.", "In the model this order is stable against every small turn, so no spiral, canting or other order lies lower.", "In a classical Monte Carlo (UppASD) it is disordered even at a twenty-fifth of the 82 K of mean field, so no ordering temperature or magnons are given. Its couplings of over a twentieth of the strongest join the spins only into small groups. The Curie–Weiss temperature is +80 K for these classical spins.", "With the same couplings, quantum spins that all had one S would have mean-field and Curie–Weiss temperatures (S + 1)/S times as large as these classical ones. But the model's moments differ in size, and if the real spins do too, no such factor holds.", "The remaining notes are on the crystal's structure and ground state.", "The ground state's band edges weren't searched for again with spin–orbit coupling, so its gap with that may be too wide."]}, "run_times": {"this_property": ["r²SCAN+rVV10 single point, 23 runs (spin-polarised): from 65 s (22 atoms, 30 k-points) to 39 min (22 atoms, 32 k-points) on 16 vCPUs, summing to 4.1 h.", "UppASD, classical Heisenberg Monte Carlo temperature scan with the model's ground state and spin waves (6 spins and 2 couplings per cell, supercells of some thousands of spins): 6 s on 16 vCPUs (AMD EPYC).", "Together these used 65 vCPU-hours."]}}